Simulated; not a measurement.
{"formula": "YCoSn", "space_group": "C2/m", "property": "magnetic ordering temperature, exchange couplings and magnons", "method": {"name": "r²SCAN linear response, with a classical Monte Carlo", "program": "The DFT code and UppASD 6.0.2"}, "notes": ["The spins are turned slightly, with all the electrons free to relax, and the energy is mapped on E = −Σ J e·e over pairs of unit vectors, so a positive J favours parallel spins.", "The model leaves out anisotropy, which can hold a collinear order against a small gain.", "The Curie–Weiss temperature is much rougher than an ordering temperature, and can have the wrong sign where couplings compete.", "A coupling's neighbours are the number of such pairs that an atom of its first site has, on average.", "The values leave out spin–orbit coupling.", "The remaining notes are on the crystal's structure and ground state.", "r²SCAN puts the magnetic metals Cr, Fe and Co too low in energy beside many of their compounds, so one that has been made can seem unstable, most of all where that element is among its competing phases."], "caution": "Some of these results are doubtful; see the notes after them.", "structure": {"cell": {"a": 11.447, "b": 4.343, "c": 5.106, "beta": 100.51}, "sites": [["Y", "4i", 0.1291, 0, 0.3138], ["Co", "4i", 0.2076, 0, 0.855], ["Sn", "4i", 0.4035, 0, 0.2004]], "relaxed_in": "r²SCAN", "starting_structure": "a calculated one from the Alexandria database"}, "values": {"neel_temperature_K": null, "mean_field_temperature_K": null, "curie_weiss_temperature_K": -99, "model_keeps_the_order": false, "magnon_bandwidth_meV": null, "mean_spins_with_what_they_induce_μB": {"Co": 0.45}, "chief_couplings": [{"pair": "Co–Co", "distance_Å": 2.71, "neighbours": 2, "spins": "opposed", "J_meV": -1.29}, {"pair": "Co–Co", "distance_Å": 4.34, "neighbours": 2, "spins": "parallel", "J_meV": -3.79}, {"pair": "Co–Co", "distance_Å": 4.48, "neighbours": 2, "spins": "opposed", "J_meV": -4.53}, {"pair": "Co–Co", "distance_Å": 6.59, "neighbours": 1, "spins": "opposed", "J_meV": -2.35}, {"pair": "Co–Co", "distance_Å": 6.71, "neighbours": 2, "spins": "opposed", "J_meV": -3.44}, {"pair": "Co–Co", "distance_Å": 6.71, "neighbours": 4, "spins": "parallel", "J_meV": -0.46}, {"pair": "Co–Co", "distance_Å": 6.95, "neighbours": 2, "spins": "opposed", "J_meV": -3.0}, {"pair": "Co–Co", "distance_Å": 7.27, "neighbours": 4, "spins": "parallel", "J_meV": 1.79}]}, "ground_state": {"method": "r²SCAN", "program": "dft", "energy_above_hull_meV_per_atom": 191, "magnetic_order": "antiferromagnetic"}, "notes_on_the_results": {"notes": ["The state that began with all its spins parallel has lost its moments, and lies 5.8 meV per spin above this order in r²SCAN, which is far less than parallel spins do in the model. So its spins don't follow the model, and none of these values can be relied on.", "In this calculation it is a metal.", "All of one atom's couplings add up to: Co +26.4 meV. In such a sum each counts as positive where it favours this order. The model fades them out between 12 and 24 Å, and each sum is of the faded ones, though the chief couplings are given whole. In the model, parallel spins lie 26 meV per spin above this order, with the structure held.", "Cooled in UppASD, the model ends in a spiral or canted state, 1.3 meV per spin below this order. That gain is 9.2% of the cooled state's energy. In that state the Co–Co pairs at 5.11 Å that are parallel in this order have a mean cosine of +0.62, and the Co–Co pairs at 8.80 Å that are opposed in this order have a mean cosine of +0.50.", "In a classical Monte Carlo (UppASD) the cooled state orders at 83 K, against 110 K in mean field. Since that state isn't the collinear order that was calculated, neither of its temperatures is given as a value. Couplings from small turns may not hold so far from the calculated order, so they suggest only that turning some spins would lower it. Moments this small change their size as they turn, which the model leaves out, so the temperatures may be wrong by a factor of two or more.", "The response is on a k-mesh of 800 points, with a smearing of 0.1 eV.", "A metal's distant couplings converge slowly. In our test on 142 metals of up to 16 atoms, by the force theorem, a k-mesh 1.5 times as fine, with the couplings faded out by 36 Å, changed the mean-field temperature by a median 1%. It changed those stiffnesses and magnon speeds that we would give as values by a median 3%, and one in ten by over 14%, and it reversed the order's stability against small turns in 9 of the metals.", "The remaining notes are on the crystal's structure and ground state.", "Another structure of this formula, one from the Materials Project in space group Pnma, lies 125 meV per atom below the crystal.", "DFT often gives a metal weak moments that the real one lacks, so this one's may not be real."]}, "run_times": {"this_property": ["r²SCAN single point (6 atoms, 120 k-points, spin-polarised, light settings): 37 s on 4 vCPUs (Intel Xeon).", "r²SCAN single point with exchange couplings (6 atoms, 800 k-points, spin-polarised): 6.4 min on 16 vCPUs (Intel Xeon).", "UppASD, classical Heisenberg Monte Carlo temperature scan with the model's ground state (2 spins and 918 couplings per cell, supercells of some thousands of spins): 4.0 min on 2 vCPUs (Intel Xeon).", "Together these used 1.9 vCPU-hours."]}}